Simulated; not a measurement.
{"formula": "Li2O", "space_group": "Pnma", "property": "Seebeck coefficient against doping and temperature", "of": {"carriers": "holes"}, "method": {"name": "Boltzmann equation at a constant relaxation time, on r²SCAN's bands with spin–orbit coupling", "program": "The DFT code and BoltzTraP2 26.3.1"}, "notes": ["BoltzTraP2 interpolated the bands from 186 k-points that symmetry leaves distinct, and misses further points near the edges by about 2 meV.", "Each mass is that of one parabolic band with as many holes and the same conductivity or Seebeck coefficient.", "The values without an axis are for grains of all orientations side by side.", "While one sign of carrier conducts, the coefficient depends on how the relaxation time changes with energy, and not on its length. The second set of values has scattering in proportion to the density of states, which in doped crystals missed measurements by more, nearly always falling short, and sometimes had the wrong sign.", "Doping only moves the Fermi level in the static crystal's bands, which is crude at 10²¹ per cm³. Phonon drag and polarons are left out, and whether the crystal can be so doped or so heated isn't calculated.", "The remaining notes are on the crystal's structure and ground state.", "The gap in r²SCAN is typically 20 to 30% too narrow, by our tests."], "caution": "Some of these results are doubtful; see the notes after them.", "structure": {"cell": {"a": 5.054, "b": 3.089, "c": 5.813}, "sites": [["Li", "4c", 0.011, 0.25, 0.159], ["Li", "4c", 0.141, 0.25, 0.5799], ["O", "4c", 0.2541, 0.25, 0.9005]], "relaxed_in": "r²SCAN", "starting_structure": "a calculated one from the Materials Cloud three-dimensional crystals database, as copied in the data set Massive Atomic Diversity"}, "values": {"net_doping_per_cm3": [1e+18, 1e+19, 1e+20, 1e+21], "seebeck_coefficient_microvolt_per_K": {"300 K": [676, 479, 291, 133], "600 K": [792, 594, 397, 211], "900 K": [850, 652, 454, 262]}, "seebeck_coefficient_with_scattering_by_density_of_states_microvolt_per_K": {"300 K": [567, 370, 187, 79], "600 K": [700, 502, 308, 139], "900 K": [769, 571, 374, 188]}, "seebeck_coefficient_by_axis_microvolt_per_K": {"a": {"300 K": [638, 441, 253, 115], "600 K": [766, 568, 373, 195], "900 K": [831, 633, 435, 245]}, "b": {"300 K": [752, 553, 354, 149], "600 K": [814, 616, 417, 220], "900 K": [861, 663, 464, 268]}, "c": {"300 K": [662, 465, 278, 133], "600 K": [797, 599, 402, 221], "900 K": [865, 667, 469, 278]}}, "conductivity_over_relaxation_time_1e18_per_ohm_m_s": {"300 K": [0.013, 0.13, 1.3, 12], "600 K": [0.011, 0.11, 1.1, 11], "900 K": [0.0099, 0.099, 0.99, 9.6]}, "conductivity_over_relaxation_time_by_axis_1e18_per_ohm_m_s": {"a": {"300 K": [0.021, 0.21, 1.9, 14], "600 K": [0.014, 0.14, 1.4, 12], "900 K": [0.011, 0.11, 1.1, 10]}, "b": {"300 K": [0.012, 0.12, 1.3, 17], "600 K": [0.015, 0.15, 1.5, 15], "900 K": [0.014, 0.14, 1.4, 14]}, "c": {"300 K": [0.0061, 0.061, 0.58, 5.0], "600 K": [0.0051, 0.051, 0.5, 4.8], "900 K": [0.0047, 0.047, 0.47, 4.6]}}, "fermi_level_below_the_valence_band_top_eV": {"300 K": [-0.13, -0.07, -0.01, 0.08], "600 K": [-0.33, -0.21, -0.09, 0.05], "900 K": [-0.56, -0.38, -0.2, -0.01]}, "conductivity_mass_in_electron_masses": {"300 K": [2.2, 2.2, 2.2, 2.4], "600 K": [2.5, 2.5, 2.5, 2.6], "900 K": [2.8, 2.8, 2.9, 2.9]}, "seebeck_mass_in_electron_masses": {"300 K": [4.1, 4.2, 4.4, 5.2], "600 K": [5.0, 5.0, 5.1, 5.3], "900 K": [5.3, 5.3, 5.3, 5.4]}, "highest_power_factor_over_relaxation_time_1e10_W_per_m_K2_s": {"300 K": 21, "600 K": 48, "900 K": 66}, "doping_at_that_power_factor_per_cm3": {"300 K": 1e+21, "600 K": 1e+21, "900 K": 1e+21}, "seebeck_coefficient_at_that_power_factor_microvolt_per_K": {"300 K": 133, "600 K": 211, "900 K": 262}, "gap_of_these_bands_eV": 6.58}, "ground_state": {"method": "r²SCAN", "program": "dft", "energy_above_hull_meV_per_atom": 89, "magnetic_order": "none"}, "notes_on_the_results": {"notes": ["The bands have a gap of 6.58 eV, against a gap of 6.58 eV without spin–orbit coupling.", "Within 0.3 eV of their top, the valence bands have maxima at Γ (one valley), at Γ (one valley, 0.06 eV lower), at the zone-boundary point k = (0, 0, 0.5) (one valley, 0.09 eV lower), at a point near k = (0, 0, 0.29) (2 valleys, 0.16 eV lower) and further off at other points. Here k is in the reciprocal axes of the conventional cell. Valleys with a barrier of under 15 meV between them count as one.", "The highest power factor is sought among the dopings of 10¹⁷ to 10²¹ per cm³ that give the coefficient the carriers' own sign, and leave the Fermi level within 0.5 eV of the gap. At 300, 600 and 900 K it is still rising at one of those limits.", "The remaining notes are on the crystal's structure and ground state.", "The crystal lies 89 meV per atom above another structure of this formula, a measured one (COD 4121514) in space group Fm-3m."], "on_the_method": {"known_error": "In our only tests with gaps over 1 eV in r²SCAN, on three oxides and TiCoSb, whose gaps reach 2.2 eV, it fell short of all 14 measured coefficients, typically by a third."}}, "run_times": {"this_property": ["r²SCAN+SOC single point with band energies, 3 runs (12 atoms, 108 k-points): from 5 s (bands at 15 k-points) to 8 s (bands at 111 k-points) on 16 vCPUs (AMD EPYC), summing to 20 s.", "BoltzTraP2, band interpolation and Boltzmann transport (12 atoms, 10 bands, 186 irreducible k-points): 8 s on 4 vCPUs (Intel Xeon).", "BoltzTraP2, band interpolation and search for valleys (12 atoms, 10 bands, 186 irreducible k-points): 4 s on 4 vCPUs (Intel Xeon).", "Together these used 6.1 vCPU-minutes."]}}